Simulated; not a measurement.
{"formula": "AgHg2AlS4", "space_group": "I-42m", "property": "point defect", "of": {"defect": "Nd on Hg's site"}, "method": {"name": "r²SCAN supercell at one k-point, searched from several starting structures in PBEsol, corrected for its size, and set against HSE06's band edges, with the 4f electrons of Nd held in the core, as many as Nd³⁺ has", "program": "VASP 6.6.1, with our DFT code for the band edges and the permittivity, and pydefect 0.10.1 for the correction", "known_error": "This sort of defect wasn't checked systematically, but donors' levels deeper than 0.1 eV were 0.4 eV from measured ones on average, and anion vacancies' 0.6 eV; any level at which the 4f shell of Nd gains or loses an electron is missing, and so is any charge that needs one; formation energies were 0.5 eV off for Schottky and Frenkel pairs, nearly all in halides, and a like calculation of neutral oxygen vacancies was 0.8 eV off."}, "notes": ["Charges from +1 to −1 were calculated, in a supercell of 48 atoms whose images lie 10.8 Å apart. There, at one mean-value k-point, away from Γ, VASP relaxed eight defect structures with PBEsol, and then, with r²SCAN, the best at each charge that the defect held. A relaxation stops, often at its first step in the second functional, once it is predicted to gain under 4 meV more in the first or 8 meV in the second, and that gain is counted. One that runs out of steps may have up to 50 meV left. The size correction (after Kumagai and Oba) uses a static permittivity of 12.3 to 17.8 by axis.", "Only the nearest neighbours are listed, so longer bonds may be left out.", "The remaining notes are on the crystal's structure and ground state.", "r²SCAN puts Cu's and Ag's filled d levels too high, so such a compound's gap is typically 0.6 to 1.1 eV too narrow, and can close."], "caution": "Some of these results are doubtful; see the notes after them.", "values": {"host_band_gap_eV": 1.57, "stable_charges": [1, 0], "transition_levels": [{"charges": "+1/0", "above_valence_band_eV": 1.56, "below_conduction_band_eV": 0.01, "kind": "shallow donor"}], "formation_energy_with_fermi_level_at_valence_band_top_eV": {"+1": -0.17, "0": 1.38}, "formation_energy_with_fermi_level_in_mid_gap_eV": 0.61, "growth_for_these_energies": {"favours_the_defect": "most", "chemical_potentials_from_elements_at_0_K_eV": {"Nd": -5.25, "Hg": 0.0}, "in_equilibrium_with": ["the phases into which the crystal would decompose, in its place", "elemental Hg", "solid HgS from the Materials Project", "solid Nd₂S₃ from the Materials Project"]}}, "structure": {"cell": {"a": 5.837, "c": 11.056}, "sites": [["Ag", "2a", 0, 0, 0], ["Hg", "4d", 0, 0.5, 0.25], ["Al", "2b", 0, 0, 0.5], ["S", "8i", 0.2283, 0.2283, 0.3865]], "relaxed_in": "r²SCAN", "starting_structure": "a calculated one, made by putting other elements into a structure from the Materials Project or the Crystallography Open Database and relaxing it with the learned potential PET-OMat"}, "ground_state": {"method": "r²SCAN", "program": "our DFT code", "energy_above_hull_meV_per_atom": 22, "magnetic_order": "none"}, "notes_on_the_results": {"notes": ["Aligned by the mean electrostatic potential, HSE06's valence-band top lies 0.49 eV below r²SCAN's, and its conduction-band bottom 0.21 eV above r²SCAN's, whose gap is 0.86 eV with the supercell's settings. These values leave out spin–orbit coupling, which narrows the ground state's gap by 0.03 eV. Unless it is said below, a deep level stays put while those edges move, so its depth changes by that edge's shift.", "The level (+1/0) is shallow: no deeper state of its electron was found by a search that began in PBEsol, and a hydrogen-like model with a calculated band mass of 0.16 free-electron masses binds it by under 0.01 eV.", "At a charge of +1, it has 4 S at 2.70 Å, where Hg had 4 S at 2.56 Å.", "These energies put the crystal 22 meV per atom above its competing phases of other formulas, which is within the functional's error, so it is taken as level with them, which narrows the chemical potentials' range or fixes them.", "The 4f electrons of Nd are held in the core, so any band edge, level or trapping that they would bring is left out. At a charge of −1 the extra electrons spread widely from each of the search's usual starting structures that settled in PBEsol, whose conduction band lies too low. So three distorted starting structures were relaxed again at a k-point where that band lies 0.63 eV higher. None gave a settled structure with those electrons localised in the gap. A DX centre isn't ruled out.", "With the Fermi level less than 0.17 eV above the valence-band top its energy is below zero, so it would form until it had pushed the Fermi level back."]}, "run_times": {"this_property": ["Our DFT code, HSE06 single point with band energies (8 atoms, 75 k-points, bands at 2 k-points): 39 s on 16 vCPUs (AMD EPYC).", "Our DFT code, r²SCAN single point with band energies (8 atoms, 5×5×5 k-mesh, bands at 4 k-points): 10 s on 4 vCPUs (AMD EPYC).", "Our DFT code, r²SCAN DFPT Γ-point phonons, permittivity and Born charges with their ground state (8 atoms, 147 k-points, 8×8×8 k-mesh for the density and further k-points of its own for the field's response): 38 s on 16 vCPUs (AMD EPYC).", "Our DFT code, r²SCAN DFPT Γ-point phonons with their ground state (8 atoms, 432 k-points): 45 s on 16 vCPUs (AMD EPYC).", "pydefect, finite-size charge corrections, 7 runs: 2 s each on 4 vCPUs (Intel Xeon), summing to 14 s.", "Its runs, timed or not, include those on the perfect crystal, and any on an element, but not those behind its hull of competing phases."]}}